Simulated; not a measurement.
{"formula": "MnAu2Br6", "space_group": "C2/c", "property": "electric field gradients and quadrupole couplings", "method": {"name": "r²SCAN+U+rVV10 (U = 1.7 eV on Mn)", "program": "dft", "known_error": "These runs use the DFT code's usual PAW data, as the ground state did."}, "notes": ["The gradients are for atoms at rest. Vzz is the tensor's principal value of largest size. A coupling is the size of eQVzz/h, for the isotope's tabulated quadrupole moment Q (Stone, IAEA, INDC(NDS)-0833, 2021). A site's number counts its element's sites in the structure's order.", "Spin–orbit coupling is left out, which can move the gradients at and beside Au. In our tests it moved some heavy elements' by next to nothing, and Bi's in Bi₂Se₃ by over half.", "The gradients are those of the magnetic state, whose order, uneven filling of the orbitals or slight distortion can give a site a gradient or an asymmetry that the structure's symmetry forbids. Where it makes a site's atoms differ, the largest is given. An NQR line leaves out the hyperfine field of that order, which would split it.", "The remaining notes are on the crystal's structure and ground state.", "r²SCAN+U+rVV10 can choose the wrong magnetic order, or give one to a crystal that really has none."], "caution": "Some of these results are doubtful; see the notes after them.", "values": {"sites": {"Mn": {"Vzz_1e21_V_per_m2": 6.75, "asymmetry": 0.07, "isotope": "55Mn", "quadrupole_coupling_size_MHz": 53.9, "highest_NQR_line_MHz": 16.1}, "Au": {"Vzz_1e21_V_per_m2": 16.0, "asymmetry": 0.69, "Vzz_axis": "at 86° to its shortest bond (to Br)", "isotope": "197Au", "quadrupole_coupling_size_MHz": 212, "highest_NQR_line_MHz": 114}, "Br1": {"Vzz_1e21_V_per_m2": 29.6, "asymmetry": 0.66, "isotope": "79Br", "quadrupole_coupling_size_MHz": 221, "highest_NQR_line_MHz": 118}, "Br2": {"Vzz_1e21_V_per_m2": 31.1, "asymmetry": 0.02, "isotope": "79Br", "quadrupole_coupling_size_MHz": 232, "highest_NQR_line_MHz": 116}, "Br3": {"Vzz_1e21_V_per_m2": -51.8, "asymmetry": 0.11, "isotope": "79Br", "quadrupole_coupling_size_MHz": 387, "highest_NQR_line_MHz": 194}}}, "structure": {"cell": {"a": 10.894, "b": 13.291, "c": 7.111, "beta": 100.37}, "sites": [["Mn", "4e", 0, 0.0912, 0.25], ["Au", "8f", 0.1244, 0.4902, 0.2857], ["Br", "8f", 0.1367, 0.0589, 0.6645], ["Br", "8f", 0.133, 0.2146, 0.1259], ["Br", "8f", 0.1086, 0.373, 0.5488]], "relaxed_in": "r²SCAN+U+rVV10 (U = 1.7 eV on Mn)", "starting_structure": "a calculated one from the Alexandria database"}, "ground_state": {"method": "r²SCAN+U+rVV10", "program": "dft", "energy_above_hull_meV_per_atom": 132, "magnetic_order": "ferromagnetic", "kind_of_order_is_decided_in_this_method": false}, "notes_on_the_results": {"notes": ["By Löwdin's projections in the DFT code, Au's d orbitals hold 9.57 electrons, and dxy + dx²−y² − (dxz + dyz)/2 − dz² is −0.29, with z along the axis of Vzz. These counts move charge from anions to cations, so they compare only between sites with like neighbours, and to about 0.03 electron. A positive imbalance makes Vzz more positive, but uneven p orbitals, which aren't counted, often outweigh it.", "The gradient at Au is less sure than the known error says. Those of linear gold(I) were 11 to 38% too small, and those of square-planar gold(III) up to 1.9 mm/s off, most of all where the measured one is near zero.", "At Mn, Br1, Br2 and Br3, a coarser mesh of k-points may change the gradient by up to a quarter, or by 0.04 × 10²¹ V/m² where it is small.", "The remaining notes are on the crystal's structure and ground state.", "The crystal's relaxation moved far from the starting structure.", "The magnetic order is undecided, since the lowest states are too close to rank with confidence.", "The electrons with a U may settle in several states, and this is the lowest that a search found in this cell.", "The crystal comes out as a metal with its U, which suits insulators: a U favours moments, and an order of charges or orbitals that would open a gap can be missed."]}, "run_times": {"this_property": ["r²SCAN+U+rVV10 single point with electric field gradients (18 atoms, 384 k-points, spin-polarised): 4.0 min on 16 vCPUs (Intel Xeon).", "r²SCAN+U+rVV10 single point with electric field gradients on a coarser k-mesh as a check (18 atoms, 200 k-points, spin-polarised): 2.4 min on 16 vCPUs (Intel Xeon).", "r²SCAN+U+rVV10 single point (18 atoms, 192 k-points, spin-polarised): 3.0 min on 16 vCPUs (Intel Xeon).", "Together these used 2.5 vCPU-hours."]}}